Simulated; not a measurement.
{"material": "CaSn₃ on SiGe(110)", "family": "metallic compounds on silicon and germanium", "design": {"semiconductor": "SiGe", "face": "(110)", "contact": "CaSn3"}, "name": "CaSn₃ on SiGe(110)", "semiconductor": "SiGe", "semiconductor_face": "(110)", "contact": "CaSn3", "contact_structure": "relaxed from COD 5910066", "contact_space_group": "Pm-3m", "spin": "none, so any magnetic order is left out", "terminating_element": null, "segregated_element": null, "method": "Periodic cells of alternating semiconductor and contact, each with two interfaces and its own orientation of the contact, which takes the strain. The learned potential PET-MAD chose each cell's endings and arrangement. Our DFT code then relaxed all but the semiconductor's middle in r²SCAN (PAW, 480 eV). A barrier joins r²SCAN's Fermi level to the bulk's HSE06 band edges through the electrostatic potential in that middle, with spin–orbit coupling in the valence edge. It and the interface energy are means of the cell's two interfaces. The interface energy is against the bulk semiconductor and the strained contact, whose strain energy is the learned potential's, at the chemical potentials given, which are in the middle of any range that is left free, and against the pure element for any added atoms. That with no reservoir has each cell at the potentials that favour it least, of those that the two crystals allow. A relaxation has settled once its forces are under 0.12 eV/Å and the next step promises under 0.03 eV, or once they are under 0.35 eV/Å and two steps have gained under 0.03 eV.", "check_against_measurements": {"summary": "This method failed its comparison with measurements on such contacts. Against published barriers of 12 compound contacts on Si and Ge, half of them sputtered nitrides and most with one reading, it was 0.30 eV off (root mean square). The difference between two contacts was 0.36 eV off, which is worse than the 0.26 eV of predicting none, and had the right sign in only 7 of 18 pairs that differ by 0.2 eV or more. Three of the nitrides, including the worst miss, had an amorphous layer at the interface, which the calculation lacks, but it fails without them too. SiGe and interface energies are unchecked. So these values are this method's, and aren't known to be a real contact's.", "properties": {}}, "notes": ["every interface is clean and at 0 K; the search lets the outer 3 to 4 Å of each crystal mix, which for a reactive metal can take up most or all of the contact, as that may be only 11 Å thick", "the search is short and can miss the lowest arrangement, and the barriers have no image lowering or band bending", "the k-mesh is shifted to leave out the zone's centre, so states at a band's very edge aren't sampled; a negative barrier means that the Fermi level lies in the band, and its size is rough", "VASP supplied the band edges' small steps from the k-mesh to the true extrema, and the spin–orbit shift", "SiGe is an ordered crystal, which stands for the alloy with equal parts"], "caution": "Some of these results are doubtful; see the notes after them.", "electron_barrier_eV": 0.83, "hole_barrier_eV": 0.2, "hse06_band_gap_eV": 1.03, "interface_energy_J_per_m2": 0.51, "interface_energy_with_no_reservoir_J_per_m2": 0.96, "values_are": "means over the cells", "cells_without_a_result": 0, "barrier_standard_error_eV": 0.1, "barrier_standard_error_is": "from the 0.14 eV by which such a contact's cells usually scatter", "chemical_potentials_against_the_elements_eV": {"Si": 0.01, "Ge": 0.01, "Ca": -0.92, "Sn": -0.3}, "cells": [{"contact_face": "(110)", "contact_strains_percent": [1.3, 1.3], "area_angstrom2": 65.2, "formula": "Ca12Ge42Si42Sn26", "electron_barrier_eV": 0.8, "hole_barrier_eV": 0.24, "interface_energy_J_per_m2": 0.5, "rough_electron_barriers_at_the_semiconductors_upper_and_lower_faces_from_the_field_in_its_middle_eV": [0.69, 0.9], "k_mesh": [4, 4, 1], "largest_force_eV_per_angstrom": 0.04, "relaxation_settled": true, "thickest_mixed_layer_angstrom": 0.0, "contact_atoms": 38, "contact_atoms_over_3.6_angstrom_from_the_semiconductors": 27, "structure_from_the_learned_potential": {"lattice_angstrom": [[3.921, 5.545, 0.0], [-7.841, 5.545, 0.0], [-3.473, -0.691, 44.316]], "species": ["Sn", "Sn", "Sn", "Sn", "Ca", "Ca", "Sn", "Ca", "Sn", "Si", "Ge", "Ge", "Ge", "Si", "Si", "Si", "Ge", "Si", "Si", "Ge", "Ge", "Si", "Si", "Si", "Ge", "Ge", "Ge", "Si", "Si", "Si", "Ge", "Ge", "Ge", "Si", "Si", "Si", "Ge", "Ge", "Ge", "Si", "Si", "Si", "Ge", "Ge", "Ge", "Si", "Si", "Si", "Ge", "Ge", "Ge", "Si", "Si", "Si", "Ge", "Ge", "Ge", "Si", "Si", "Si", "Ge", "Ge", "Ge", "Si", "Si", "Si", "Ge", "Ge", "Ge", "Ge", "Ge", "Ge", "Si", "Si", "Si", "Si", "Ge", "Si", "Ge", "Si", "Ge", "Ge", "Si", "Ge", "Si", "Si", "Ge", "Ge", "Si", "Si", "Ge", "Si", "Ge", "Sn", "Ca", "Ca", "Sn", "Sn", "Ca", "Sn", "Sn", "Sn", "Sn", "Sn", "Ca", "Ca", "Sn", "Sn", "Sn", "Sn", "Sn", "Sn", "Ca", "Ca", "Sn", "Sn", "Sn", "Sn", "Sn", "Sn", "Ca", "Ca"], "cartesian_positions_angstrom": [[0.016, 3.352, -16.302], [2.185, 6.433, -16.347], [-3.938, 6.596, -16.177], [-2.077, 9.119, -16.16], [-2.776, 3.891, -14.667], [-5.148, 9.234, -14.492], [-1.733, 7.07, -13.987], [-5.932, 5.694, -13.642], [1.038, 6.288, -13.501], [-5.826, 8.181, -11.848], [-3.927, 4.286, -11.865], [-3.971, 9.796, -11.85], [0.093, 4.12, -11.843], [-2.042, 2.763, -11.811], [-1.975, 8.411, -11.739], [0.006, 5.526, -9.857], [-1.95, 6.932, -9.837], [-3.919, 11.081, -9.841], [-3.905, 5.541, -9.833], [-5.87, 6.921, -9.806], [1.97, 6.939, -9.814], [-1.951, 8.316, -7.867], [-5.878, 8.318, -7.855], [-1.958, 2.778, -7.849], [0.006, 4.167, -7.86], [-3.912, 4.168, -7.858], [-3.917, 9.707, -7.862], [-3.918, 5.547, -5.887], [-7.838, 5.542, -5.889], [0.001, 5.547, -5.888], [-1.957, 6.937, -5.891], [-5.879, 6.934, -5.887], [1.966, 6.932, -5.886], [-1.96, 8.317, -3.921], [-5.881, 8.317, -3.921], [-1.96, 2.772, -3.921], [-3.921, 4.158, -3.921], [-3.921, 9.703, -3.921], [0.0, 4.158, -3.921], [-3.921, 5.545, -1.96], [0.0, 0.0, -1.96], [0.0, 5.545, -1.96], [-1.96, 6.931, -1.96], [-5.881, 6.931, -1.96], [1.96, 6.931, -1.96], [-1.96, 8.317, 0.0], [-5.881, 8.317, 0.0], [-1.96, 2.772, 0.0], [-3.921, 4.158, 0.0], [-3.921, 9.703, 0.0], [0.0, 4.158, 0.0], [-3.921, 5.545, 1.96], [-7.841, 5.545, 1.96], [0.0, 5.545, 1.96], [-1.96, 6.931, 1.96], [-5.881, 6.931, 1.96], [1.96, 6.931, 1.96], [-1.96, 8.317, 3.921], [1.96, 2.772, 3.921], [-1.96, 2.772, 3.921], [-3.921, 4.158, 3.921], [-3.921, 9.703, 3.921], [0.0, 4.158, 3.921], [-3.926, 5.543, 5.882], [-7.846, 5.538, 5.896], [-0.003, 5.542, 5.885], [-1.964, 6.926, 5.878], [-5.885, 6.93, 5.891], [1.96, 6.928, 5.884], [-3.927, 4.15, 7.839], [-0.001, 4.158, 7.85], [-3.93, 9.702, 7.874], [-1.972, 8.315, 7.836], [-1.962, 2.768, 7.849], [-5.89, 8.308, 7.865], [-3.938, 5.548, 9.79], [-1.969, 6.921, 9.789], [-0.002, 5.545, 9.812], [1.957, 6.934, 9.822], [-3.931, 11.079, 9.858], [-5.896, 6.931, 9.846], [-3.94, 4.137, 11.727], [-1.988, 8.287, 11.757], [-0.003, 4.185, 11.79], [-1.955, 2.776, 11.791], [-5.901, 8.328, 11.812], [-3.935, 9.688, 11.838], [-1.865, 6.915, 13.725], [-4.025, 5.426, 13.761], [3.836, 5.552, 13.803], [-5.966, 6.954, 13.787], [0.089, 5.49, 13.808], [-1.987, 1.524, 13.821], [-0.91, 8.95, 15.504], [-1.698, 3.986, 15.601], [-3.696, 7.162, 16.137], [-3.241, 10.45, 16.329], [0.94, 2.302, 16.332], [1.505, 5.84, 16.482], [-3.518, 2.867, 18.237], [-1.406, 5.904, 18.192], [-4.959, 8.953, 18.373], [-2.254, 8.421, 19.717], [1.69, 5.712, 19.897], [-4.409, 5.758, 19.864], [-0.397, 3.0, 19.564], [-3.247, 3.025, 21.502], [-1.424, 5.641, 21.396], [-7.364, 5.786, 21.45], [-5.477, 8.403, 21.585], [-4.352, 5.678, 23.207], [-0.452, 2.807, 22.962], [-2.382, 8.484, 23.016], [1.387, 5.661, 23.202], [-1.603, 5.724, 24.741], [-3.52, 2.839, 24.907], [-5.299, 8.406, 24.771], [-7.345, 5.643, 24.76], [-2.529, 8.346, 26.407], [1.543, 5.748, 26.573], [-4.487, 5.593, 26.607], [-0.438, 3.004, 26.18]]}, "structure_relaxed_in_r2scan": {"lattice_angstrom": [[3.921, 5.545, 0.0], [-7.841, 5.545, 0.0], [-3.423, -0.515, 44.455]], "species": ["Sn", "Sn", "Sn", "Sn", "Ca", "Ca", "Sn", "Ca", "Sn", "Si", "Ge", "Ge", "Ge", "Si", "Si", "Si", "Ge", "Si", "Si", "Ge", "Ge", "Si", "Si", "Si", "Ge", "Ge", "Ge", "Si", "Si", "Si", "Ge", "Ge", "Ge", "Si", "Si", "Si", "Ge", "Ge", "Ge", "Si", "Si", "Si", "Ge", "Ge", "Ge", "Si", "Si", "Si", "Ge", "Ge", "Ge", "Si", "Si", "Si", "Ge", "Ge", "Ge", "Si", "Si", "Si", "Ge", "Ge", "Ge", "Si", "Si", "Si", "Ge", "Ge", "Ge", "Ge", "Ge", "Ge", "Si", "Si", "Si", "Si", "Ge", "Si", "Ge", "Si", "Ge", "Ge", "Si", "Ge", "Si", "Si", "Ge", "Ge", "Si", "Si", "Ge", "Si", "Ge", "Sn", "Ca", "Ca", "Sn", "Sn", "Ca", "Sn", "Sn", "Sn", "Sn", "Sn", "Ca", "Ca", "Sn", "Sn", "Sn", "Sn", "Sn", "Sn", "Ca", "Ca", "Sn", "Sn", "Sn", "Sn", "Sn", "Sn", "Ca", "Ca"], "cartesian_positions_angstrom": [[0.016, 3.305, -16.37], [2.076, 6.304, -16.348], [-3.942, 6.465, -16.11], [-1.901, 9.14, -16.201], [-2.63, 3.87, -14.549], [-5.14, 9.174, -14.459], [-1.734, 7.08, -13.952], [-5.905, 5.658, -13.511], [1.036, 6.278, -13.46], [-5.819, 8.175, -11.815], [-3.913, 4.263, -11.828], [-3.989, 9.787, -11.808], [0.106, 4.1, -11.794], [-2.029, 2.752, -11.759], [-1.991, 8.41, -11.692], [-0.001, 5.532, -9.824], [-1.966, 6.918, -9.802], [-3.926, 11.078, -9.802], [-3.911, 5.522, -9.798], [-5.877, 6.908, -9.772], [1.968, 6.932, -9.761], [-1.958, 8.312, -7.843], [-5.881, 8.314, -7.835], [-1.968, 2.787, -7.822], [0.004, 4.16, -7.843], [-3.926, 4.165, -7.828], [-3.922, 9.7, -7.839], [-3.924, 5.548, -5.874], [-7.842, 5.54, -5.881], [-0.003, 5.548, -5.881], [-1.962, 6.934, -5.88], [-5.884, 6.933, -5.876], [1.963, 6.93, -5.876], [-1.96, 8.317, -3.921], [-5.881, 8.317, -3.921], [-1.96, 2.772, -3.921], [-3.921, 4.158, -3.921], [-3.921, 9.703, -3.921], [0.0, 4.158, -3.921], [-3.921, 5.545, -1.96], [0.0, 0.0, -1.96], [0.0, 5.545, -1.96], [-1.96, 6.931, -1.96], [-5.881, 6.931, -1.96], [1.96, 6.931, -1.96], [-1.96, 8.317, 0.0], [-5.881, 8.317, 0.0], [-1.96, 2.772, 0.0], [-3.921, 4.158, 0.0], [-3.921, 9.703, 0.0], [0.0, 4.158, 0.0], [-3.921, 5.545, 1.96], [-7.841, 5.545, 1.96], [0.0, 5.545, 1.96], [-1.96, 6.931, 1.96], [-5.881, 6.931, 1.96], [1.96, 6.931, 1.96], [-1.96, 8.317, 3.921], [1.96, 2.772, 3.921], [-1.96, 2.772, 3.921], [-3.921, 4.158, 3.921], [-3.921, 9.703, 3.921], [0.0, 4.158, 3.921], [-3.928, 5.545, 5.871], [-7.848, 5.541, 5.885], [-0.005, 5.544, 5.876], [-1.966, 6.93, 5.872], [-5.887, 6.933, 5.885], [1.957, 6.931, 5.876], [-3.929, 4.155, 7.82], [-0.008, 4.161, 7.833], [-3.933, 9.707, 7.854], [-1.974, 8.32, 7.821], [-1.966, 2.769, 7.833], [-5.894, 8.314, 7.851], [-3.939, 5.553, 9.764], [-1.968, 6.922, 9.763], [-0.007, 5.54, 9.791], [1.947, 6.933, 9.793], [-3.937, 11.08, 9.83], [-5.899, 6.93, 9.822], [-3.932, 4.14, 11.691], [-1.988, 8.288, 11.725], [-0.011, 4.178, 11.761], [-1.956, 2.765, 11.753], [-5.898, 8.335, 11.776], [-3.933, 9.688, 11.798], [-1.845, 6.897, 13.684], [-3.993, 5.47, 13.706], [3.846, 5.566, 13.742], [-5.951, 6.967, 13.761], [0.109, 5.485, 13.769], [-1.985, 1.512, 13.786], [-0.928, 8.941, 15.458], [-1.678, 3.965, 15.511], [-3.681, 7.072, 16.153], [-3.297, 10.398, 16.255], [0.964, 2.242, 16.274], [1.479, 5.833, 16.462], [-3.498, 2.997, 18.125], [-1.378, 5.889, 18.148], [-4.931, 8.893, 18.337], [-2.118, 8.416, 19.706], [1.722, 5.61, 19.881], [-4.333, 5.805, 19.884], [-0.476, 2.968, 19.6], [-3.267, 2.991, 21.556], [-1.362, 5.68, 21.422], [-7.324, 5.732, 21.454], [-5.451, 8.464, 21.538], [-4.216, 5.561, 23.164], [-0.391, 2.829, 23.076], [-2.422, 8.429, 23.139], [1.416, 5.689, 23.234], [-1.512, 5.668, 24.793], [-3.432, 2.888, 24.907], [-5.358, 8.52, 24.812], [-7.305, 5.726, 24.677], [-2.436, 8.378, 26.596], [1.511, 5.699, 26.762], [-4.504, 5.703, 26.592], [-0.448, 2.937, 26.348]]}}, {"contact_face": "(110)", "contact_strains_percent": [-4.5, -4.5], "area_angstrom2": 87.0, "formula": "Ca18Ge52Si52Sn36", "electron_barrier_eV": 0.87, "hole_barrier_eV": 0.17, "interface_energy_J_per_m2": 0.52, "k_mesh": [4, 2, 1], "largest_force_eV_per_angstrom": 0.089, "relaxation_settled": true, "thickest_mixed_layer_angstrom": 0.0, "contact_atoms": 54, "contact_atoms_over_3.6_angstrom_from_the_semiconductors": 40, "structure_from_the_learned_potential": {"lattice_angstrom": [[7.841, 0.0, 0.0], [0.0, 11.089, 0.0], [2.065, -2.851, 42.659]], "species": ["Sn", "Sn", "Sn", "Sn", "Sn", "Sn", "Ca", "Ca", "Ca", "Ca", "Sn", "Ge", "Si", "Ge", "Si", "Si", "Ge", "Si", "Ge", "Ge", "Si", "Ge", "Ge", "Si", "Si", "Ge", "Si", "Si", "Si", "Si", "Ge", "Ge", "Ge", "Si", "Ge", "Si", "Si", "Si", "Si", "Ge", "Ge", "Ge", "Ge", "Si", "Si", "Si", "Si", "Ge", "Ge", "Ge", "Ge", "Si", "Si", "Si", "Si", "Ge", "Ge", "Ge", "Ge", "Si", "Si", "Si", "Si", "Ge", "Ge", "Ge", "Ge", "Si", "Si", "Si", "Si", "Ge", "Ge", "Ge", "Ge", "Si", "Si", "Si", "Si", "Ge", "Ge", "Ge", "Ge", "Si", "Si", "Si", "Si", "Ge", "Ge", "Ge", "Ge", "Ge", "Ge", "Si", "Ge", "Si", "Ge", "Si", "Si", "Ge", "Si", "Si", "Ge", "Ge", "Si", "Si", "Ge", "Si", "Ge", "Ge", "Si", "Si", "Ge", "Ge", "Si", "Ca", "Ca", "Sn", "Ca", "Sn", "Ca", "Ca", "Sn", "Sn", "Sn", "Sn", "Sn", "Sn", "Sn", "Sn", "Sn", "Ca", "Ca", "Ca", "Sn", "Sn", "Sn", "Sn", "Sn", "Sn", "Sn", "Sn", "Sn", "Ca", "Ca", "Ca", "Sn", "Sn", "Sn", "Sn", "Sn", "Sn", "Sn", "Sn", "Sn", "Ca", "Ca", "Ca"], "cartesian_positions_angstrom": [[0.073, 4.742, -16.174], [7.809, 10.022, -15.9], [5.286, 8.401, -15.878], [3.334, 1.361, -15.86], [5.707, 3.017, -14.83], [2.729, 7.64, -14.464], [2.401, 4.132, -14.29], [7.666, 7.105, -13.941], [5.688, 11.06, -13.764], [1.766, 0.135, -13.431], [4.884, 5.959, -13.477], [0.09, 4.393, -12.0], [6.013, 2.875, -11.968], [7.694, 9.635, -11.875], [1.959, 8.339, -11.871], [1.947, 2.751, -11.824], [3.879, 9.8, -11.821], [5.69, 8.192, -11.75], [3.992, 4.14, -11.612], [5.928, 1.401, -9.954], [7.835, 11.022, -9.876], [1.957, 1.376, -9.831], [1.959, 6.943, -9.864], [7.847, 5.544, -9.878], [3.948, 11.108, -9.822], [5.882, 6.926, -9.73], [3.921, 5.559, -9.715], [5.896, 2.76, -7.926], [1.976, 8.335, -7.887], [1.936, 2.752, -7.852], [7.843, 4.174, -7.887], [0.013, 9.72, -7.849], [3.938, 9.736, -7.844], [5.892, 8.341, -7.813], [3.911, 4.125, -7.811], [-0.0, 0.004, -5.882], [0.004, 5.54, -5.899], [3.926, 0.013, -5.876], [3.921, 5.54, -5.874], [5.885, 6.928, -5.874], [5.889, 1.402, -5.914], [1.965, 6.94, -5.907], [1.957, 1.386, -5.878], [1.96, 2.772, -3.921], [1.96, 8.317, -3.921], [5.881, 2.772, -3.921], [5.881, 8.317, -3.921], [0.0, 9.703, -3.921], [0.0, 4.158, -3.921], [3.921, 9.703, -3.921], [3.921, 4.158, -3.921], [3.921, 5.545, -1.96], [3.921, 0.0, -1.96], [0.0, 5.545, -1.96], [0.0, 0.0, -1.96], [1.96, 1.386, -1.96], [1.96, 6.931, -1.96], [5.881, 1.386, -1.96], [5.881, 6.931, -1.96], [5.881, 8.317, 0.0], [5.881, 2.772, 0.0], [1.96, 8.317, 0.0], [1.96, 2.772, 0.0], [3.921, 4.158, 0.0], [3.921, 9.703, 0.0], [0.0, 4.158, 0.0], [0.0, 9.703, 0.0], [0.0, 0.0, 1.96], [0.0, 5.545, 1.96], [3.921, 0.0, 1.96], [3.921, 5.545, 1.96], [5.881, 6.931, 1.96], [5.881, 1.386, 1.96], [1.96, 6.931, 1.96], [1.96, 1.386, 1.96], [1.96, 2.772, 3.921], [1.96, 8.317, 3.921], [5.881, 2.772, 3.921], [5.881, 8.317, 3.921], [0.0, 9.703, 3.921], [0.0, 4.158, 3.921], [3.921, 9.703, 3.921], [3.921, 4.158, 3.921], [3.917, 5.541, 5.887], [3.918, -0.008, 5.896], [-0.005, 5.552, 5.89], [-0.006, -0.012, 5.89], [1.955, 1.381, 5.886], [1.962, 6.934, 5.879], [5.879, 1.379, 5.876], [5.874, 6.94, 5.903], [3.913, 4.142, 7.844], [7.832, 9.686, 7.856], [5.883, 2.774, 7.826], [7.828, 4.173, 7.86], [1.965, 8.314, 7.844], [3.924, 9.72, 7.886], [1.937, 2.768, 7.85], [5.867, 8.299, 7.9], [1.949, 6.879, 9.765], [3.914, 5.495, 9.829], [3.935, 0.062, 9.841], [5.91, 1.432, 9.807], [1.931, 1.384, 9.818], [7.818, 11.051, 9.838], [7.819, 5.525, 9.86], [5.85, 6.925, 9.891], [1.91, 8.371, 11.629], [3.902, 9.767, 11.806], [3.894, 4.152, 11.824], [1.965, 2.728, 11.815], [5.99, 2.761, 11.82], [7.744, 9.735, 11.851], [0.073, 4.288, 11.922], [5.788, 8.181, 11.98], [0.176, 1.131, 13.552], [5.71, 5.434, 13.675], [3.065, 7.221, 13.68], [4.147, 1.517, 13.695], [2.586, 10.058, 14.402], [1.873, 4.429, 14.453], [7.616, 8.404, 14.477], [4.712, 9.076, 16.132], [4.615, 3.559, 16.291], [2.067, 1.759, 16.319], [7.036, 10.989, 16.371], [7.305, 5.543, 16.451], [2.022, 7.207, 16.49], [7.309, 8.248, 18.082], [2.104, 4.467, 17.964], [4.645, 0.834, 17.929], [4.656, 6.418, 18.128], [7.267, 2.683, 18.053], [2.066, 10.074, 18.063], [4.719, 3.636, 19.836], [7.274, 5.447, 19.789], [7.283, 11.026, 19.845], [1.982, 1.721, 19.816], [2.085, 7.366, 19.911], [4.654, 9.17, 19.865], [4.693, 6.356, 21.593], [7.295, 2.666, 21.598], [2.063, 10.088, 21.595], [2.046, 4.515, 21.466], [4.63, 0.893, 21.52], [7.281, 8.216, 21.598], [2.049, 1.762, 23.38], [4.679, 3.698, 23.329], [4.686, 9.218, 23.293], [7.354, 11.061, 23.268], [7.323, 5.44, 23.371], [2.15, 7.337, 23.247], [2.088, 4.571, 24.986], [4.722, 0.835, 25.005], [7.386, 8.215, 25.102], [7.197, 2.721, 25.243], [2.122, 10.025, 25.205], [4.7, 6.475, 25.173]]}, "structure_relaxed_in_r2scan": {"lattice_angstrom": [[7.841, 0.0, 0.0], [0.0, 11.089, 0.0], [2.044, -2.848, 42.661]], "species": ["Sn", "Sn", "Sn", "Sn", "Sn", "Sn", "Ca", "Ca", "Ca", "Ca", "Sn", "Ge", "Si", "Ge", "Si", "Si", "Ge", "Si", "Ge", "Ge", "Si", "Ge", "Ge", "Si", "Si", "Ge", "Si", "Si", "Si", "Si", "Ge", "Ge", "Ge", "Si", "Ge", "Si", "Si", "Si", "Si", "Ge", "Ge", "Ge", "Ge", "Si", "Si", "Si", "Si", "Ge", "Ge", "Ge", "Ge", "Si", "Si", "Si", "Si", "Ge", "Ge", "Ge", "Ge", "Si", "Si", "Si", "Si", "Ge", "Ge", "Ge", "Ge", "Si", "Si", "Si", "Si", "Ge", "Ge", "Ge", "Ge", "Si", "Si", "Si", "Si", "Ge", "Ge", "Ge", "Ge", "Si", "Si", "Si", "Si", "Ge", "Ge", "Ge", "Ge", "Ge", "Ge", "Si", "Ge", "Si", "Ge", "Si", "Si", "Ge", "Si", "Si", "Ge", "Ge", "Si", "Si", "Ge", "Si", "Ge", "Ge", "Si", "Si", "Ge", "Ge", "Si", "Ca", "Ca", "Sn", "Ca", "Sn", "Ca", "Ca", "Sn", "Sn", "Sn", "Sn", "Sn", "Sn", "Sn", "Sn", "Sn", "Ca", "Ca", "Ca", "Sn", "Sn", "Sn", "Sn", "Sn", "Sn", "Sn", "Sn", "Sn", "Ca", "Ca", "Ca", "Sn", "Sn", "Sn", "Sn", "Sn", "Sn", "Sn", "Sn", "Sn", "Ca", "Ca", "Ca"], "cartesian_positions_angstrom": [[0.133, 4.777, -16.167], [7.797, 10.031, -15.865], [5.291, 8.38, -15.801], [3.292, 1.3, -15.91], [5.786, 2.981, -14.866], [2.713, 7.636, -14.467], [2.474, 4.08, -14.287], [7.688, 7.088, -13.815], [5.678, 11.091, -13.7], [1.772, 0.143, -13.391], [4.896, 6.003, -13.471], [0.086, 4.384, -12.0], [6.016, 2.86, -11.958], [7.681, 9.638, -11.866], [1.944, 8.332, -11.844], [1.94, 2.762, -11.833], [3.856, 9.794, -11.811], [5.667, 8.206, -11.729], [3.995, 4.138, -11.628], [5.918, 1.398, -9.944], [7.827, 11.024, -9.856], [1.954, 1.387, -9.84], [1.951, 6.939, -9.845], [7.844, 5.534, -9.873], [3.94, 11.106, -9.811], [5.88, 6.92, -9.723], [3.916, 5.558, -9.725], [5.891, 2.768, -7.917], [1.975, 8.336, -7.874], [1.931, 2.755, -7.852], [7.838, 4.175, -7.882], [0.011, 9.713, -7.842], [3.933, 9.734, -7.838], [5.887, 8.342, -7.809], [3.905, 4.126, -7.819], [-0.0, 0.006, -5.879], [0.003, 5.54, -5.897], [3.922, 0.013, -5.874], [3.92, 5.538, -5.876], [5.884, 6.926, -5.875], [5.885, 1.399, -5.915], [1.963, 6.936, -5.903], [1.955, 1.388, -5.881], [1.96, 2.772, -3.921], [1.96, 8.317, -3.921], [5.881, 2.772, -3.921], [5.881, 8.317, -3.921], [0.0, 9.703, -3.921], [0.0, 4.158, -3.921], [3.921, 9.703, -3.921], [3.921, 4.158, -3.921], [3.921, 5.545, -1.96], [3.921, 0.0, -1.96], [0.0, 5.545, -1.96], [0.0, 0.0, -1.96], [1.96, 1.386, -1.96], [1.96, 6.931, -1.96], [5.881, 1.386, -1.96], [5.881, 6.931, -1.96], [5.881, 8.317, 0.0], [5.881, 2.772, 0.0], [1.96, 8.317, 0.0], [1.96, 2.772, 0.0], [3.921, 4.158, 0.0], [3.921, 9.703, 0.0], [0.0, 4.158, 0.0], [0.0, 9.703, 0.0], [0.0, 0.0, 1.96], [0.0, 5.545, 1.96], [3.921, 0.0, 1.96], [3.921, 5.545, 1.96], [5.881, 6.931, 1.96], [5.881, 1.386, 1.96], [1.96, 6.931, 1.96], [1.96, 1.386, 1.96], [1.96, 2.772, 3.921], [1.96, 8.317, 3.921], [5.881, 2.772, 3.921], [5.881, 8.317, 3.921], [0.0, 9.703, 3.921], [0.0, 4.158, 3.921], [3.921, 9.703, 3.921], [3.921, 4.158, 3.921], [3.915, 5.54, 5.885], [3.917, -0.004, 5.894], [-0.005, 5.552, 5.889], [-0.007, -0.009, 5.887], [1.952, 1.381, 5.884], [1.962, 6.932, 5.875], [5.877, 1.378, 5.873], [5.871, 6.935, 5.898], [3.909, 4.139, 7.838], [7.83, 9.685, 7.845], [5.88, 2.774, 7.819], [7.825, 4.172, 7.854], [1.963, 8.314, 7.836], [3.924, 9.711, 7.877], [1.934, 2.771, 7.844], [5.868, 8.299, 7.888], [1.944, 6.88, 9.756], [3.915, 5.508, 9.809], [3.932, 0.061, 9.828], [5.903, 1.437, 9.798], [1.926, 1.371, 9.799], [7.812, 11.05, 9.818], [7.819, 5.524, 9.847], [5.849, 6.929, 9.88], [1.882, 8.378, 11.61], [3.893, 9.761, 11.81], [3.888, 4.141, 11.79], [1.97, 2.717, 11.797], [5.992, 2.763, 11.814], [7.729, 9.755, 11.849], [0.082, 4.267, 11.897], [5.792, 8.189, 11.968], [0.151, 1.159, 13.517], [5.742, 5.409, 13.613], [3.136, 7.232, 13.625], [4.129, 1.519, 13.62], [2.57, 10.064, 14.413], [1.901, 4.433, 14.367], [7.62, 8.423, 14.43], [4.695, 9.116, 16.214], [4.614, 3.571, 16.232], [2.079, 1.745, 16.265], [7.078, 10.973, 16.388], [7.348, 5.526, 16.422], [2.04, 7.202, 16.44], [7.324, 8.219, 18.063], [2.139, 4.451, 17.977], [4.627, 0.877, 17.89], [4.69, 6.385, 18.096], [7.278, 2.673, 18.042], [2.041, 10.087, 18.052], [4.738, 3.642, 19.872], [7.29, 5.415, 19.805], [7.318, 11.038, 19.857], [1.999, 1.709, 19.814], [2.1, 7.35, 19.881], [4.634, 9.157, 19.786], [4.71, 6.362, 21.624], [7.301, 2.658, 21.669], [2.063, 10.099, 21.65], [2.067, 4.508, 21.475], [4.644, 0.863, 21.496], [7.272, 8.225, 21.555], [2.064, 1.77, 23.383], [4.658, 3.666, 23.388], [4.707, 9.256, 23.42], [7.318, 11.022, 23.298], [7.335, 5.468, 23.402], [2.144, 7.346, 23.235], [2.083, 4.596, 25.005], [4.73, 0.858, 25.026], [7.408, 8.209, 25.121], [7.214, 2.723, 25.305], [2.117, 10.05, 25.264], [4.691, 6.462, 25.225]]}}], "notes_on_the_results": {"notes": ["at hole barriers under 0.13 eV the Fermi level is inside r²SCAN's own valence band, whose holes may hold the barrier up", "the search could add or remove atoms at the chemical potentials given, as if from a reservoir, and the interface energy includes what that gained; had the two crystals been their only source, with pure elements left over, the same cells would give 0.96 J/m², or less if those elements reacted in turn"]}, "run_times": ["structure search with the learned potential PET-MAD, 2 runs (122 to 158 atoms): 517 to 830 s each on 16 vCPUs (AMD EPYC).", "r²SCAN relaxation in our DFT code, 2 runs (122 to 158 atoms): 154 to 350 s each on 16 vCPUs (AMD EPYC, Intel Xeon).", "r²SCAN single point in our DFT code (122 atoms): 514 s on 16 vCPUs (AMD EPYC).", "r²SCAN single point in our DFT code (158 atoms): 137 s on 16 vCPUs (Intel Xeon)."]}